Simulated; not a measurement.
{"title": "the first reaction of I₂ near the Si–Si back bond of (*Si)₂SiI₂, on Si(100)-(2×1), with one H on each dimer atom (after 1 HI)", "sort": "an etchant's first reaction at a bond", "process": "chemical etching, by neutral molecules or atoms in a vacuum, with no ions, light or solvent", "equation": "the surface + I₂(g) → I (held as an anion, with a Bader charge of -0.6, near the surface but with no covalent bond to it) + I (on a further Si52), with the surface's Si44–Si52 parted, and Si44–H82 formed", "notation": "A star marks an atom that is bound to the rest of the solid, a dot a dangling bond, and (g) one molecule or atom in the gas.", "surface": "Si(100)-(2×1), with one H on each dimer atom. On the reacting Si atom, I took the place of H. The surface had already been through (*Si)₂(*SiH)SiI + HI(g) → (*Si)₂SiI₂ + *SiH₂. Each earlier step gave the lowest such product that a search found, whatever its barrier.", "molecules": ["I₂, iodine"], "method": {"slab": "The slab was cut from the bulk crystal, with 7 atomic layers and an H-capped back. The lowest 2 layers and their H are held. For this record DFT relaxed all but the 32 held atoms of the slab's 82 (Si₅₆H₂₄I₂), in a periodic cell of 10.87 by 10.87 Å at 90° (1.18 nm²) that is 27.5 Å high. The cell's sides and the held atoms' places were set beforehand, with our DFT code, another plane-wave PAW code.", "dft": "Plane-wave PAW DFT in VASP 6.6.1, with a cutoff of 500 eV, a 2×2 mesh of k-points shifted from Γ by 0.5 and 0.5 of a step, Gaussian smearing of 0.01 eV and a dipole correction. Each gas is one molecule in a box, at the same cutoff. The PAW datasets are VASP's H_GW, I and Si, whose projectors are applied in real space on slabs. Structures were converged on r²SCAN+rVV10's own forces, to 0.03 eV/Å unless a doubt says otherwise, by our optimiser, in which a learned potential only chooses the next point. Each energy is then a single point from a fresh start, with its total moment held at a whole number. Where a closed shell on a slab had orbitals that polarise easily, or a narrow gap, a start with opposed moments was tried too, and a triplet if that won, if the gap was narrow or, in r²SCAN+rVV10, if one atom had filled and empty levels close together. A molecule with a small gap was tried at other total moments. Other methods began from r²SCAN+rVV10's moments, and on a slab kept an open shell's total. The lowest state is given, and that search can miss a lower one. The values in HSE06-D3(BJ), rev-vdW-DF2 and RPBE are such single points on r²SCAN+rVV10's structures, and not those methods' own minima or saddles. RPBE has no dispersion term, so can put a state that dispersion binds, as it does a large adsorbed molecule, far too high. Short launches in RPBE start each run, seed its spins, and print the charges of r²SCAN+rVV10's orbitals, which they then hold still. Their energies and forces, of which VASP can warn, aren't used. HSE06's exact exchange is on VASP's coarser grid (PRECFOCK = Fast), which by an estimate puts about 1% of such cases off by 0.02 to 0.05 eV, or over 10% of a small value.", "search": "Paths were searched with the potential PET-MAD (PET-MAD-S 1.6, learned from r²SCAN without spin), with D3(BJ) added. From 5 choices of reacting atoms it relaxed 112 poses with the bonds half made, tried to climb from 16 of them to saddles, and drove the bonds from 10 other starts, and found 23 paths, repeats included. The choices were of these sorts: end on; side on. 5 of the lowest paths were then tried in DFT. The record gives one that runs downhill from the gas if there is one, and otherwise the lowest, preferring those without side reactions. Each saddle has a negative curvature in DFT, and was followed down on both sides. A lower path, or another reaction altogether, may exist. Any barrier between the gas and the path's start wasn't searched for in DFT. Beside those counts, a second search from 38 new starts, with another learned potential, offered DFT no further path. Paths that begin after some other reaction were refused.", "clusters": "A value “on a cluster” is the slab's in HSE06-D3(BJ), plus the named method's less HSE06-D3(BJ)'s on H18I4Si12, which is cut from each structure around the reacting atoms, with H on its 14 cut bonds. A gas is its own cluster. Those runs are PySCF's, all-electron and scalar-relativistic (X2C), with density fitting and no counterpoise correction. The functionals are in x2c-TZVPPall with added diffuse functions, and the VV10 and rVV10 terms are evaluated on densities that were converged without them. Whatever the cluster leaves out, such as most of a molecule's binding by dispersion, stays the hybrid's. As a test of the cut, the change from r²SCAN+rVV10 to HSE06-D3(BJ) in the barrier differs by 0.02 eV between cluster and slab, or 2% of that value. In six steps of deposition, ωB97M-V's values on a cluster lay a mean 0.07 eV (6%) from its values on the whole slab in our DFT code, mostly binding more, and 0.19 eV (25%) for one adsorption.", "zero_point_terms": "They are harmonic, from the vibrations of 10 atoms at and around the reacting bonds, with all the others held. DFT's are from central differences of 0.03 Å, which soften the turning of an X–H, so that a free H₂'s or HF's reads up to about 200i cm⁻¹. "}, "known_errors": ["Where 17 saddles from the same search were set against experiments, mostly for small molecules on silicon and metals, r²SCAN+rVV10's energy from the gas was off by 0.38 eV on average (70% of their mean size), and too low in 16. Against seven measured activation energies of eliminations from silanes, halodisilanes and germanes in the gas, r²SCAN+rVV10 with zero-point terms was off by 0.18 eV on average (8%), and missed our mark on the changes between like reactions (0.28 eV off, or about 100% of their mean size). On those molecules ωB97M-V (7%) and CCSD(T) (5%) met our marks. The highest step of one atom's removal didn't predict the measured activation energies of eight whole etches of Si and SiO₂, and missed our mark. Three of those, all by halogens or their atoms, had a stage for which no path to a stable product was found, and the other five were off by 0.8 eV on average (about 80%). These checks, and any counts of repeated searches, are from calculations in our DFT code, another code. The quickest 26 of 28 steps that were searched afresh in both codes had the same sort of outcome, though in one a search found only a part of the path. Their r²SCAN+rVV10 barriers and other energies differed by a mean 0.018 eV (under 2%), and by at most 0.05 eV but for two reaction energies (0.13 and 0.28 eV), whose searches probably found different products. The other 2 weren't compared.", "In a random 44 steps with a whole barrier, a harder search from another seed moved that by a mean 0.04 eV (3%), and lowered no highest saddle by over 0.05 eV, but in two it found only a barrier 0.3 or 0.5 eV (5 or 48%) higher. Of eight with a partial or stray path, it lowered one by 1.05 eV (75% of those barriers' mean). Of 11 with no barrier, it gave a saddle in one. ", "Energies are electronic ones, extrapolated to no smearing, with no zero-point, thermal or entropy terms and no spin–orbit coupling. They hold for this slab and coverage, and the slab's size wasn't varied for this case.", "A surface that earlier steps prepared may not be in its lowest form. ", "Only this bond was searched, so the etchant may react more easily at another. "], "doubts": ["This is the flat monohydride, whereas a wafer that was last cleaned in HF is rougher and richer in H.", "Some of these results are doubtful; see the notes after them."], "reacting_bonds": {"mechanism_searched": "A search for the cleavage of just this bond found no path from the whole etchant and surface. So this one asked only for one I–I bond's parting beside it, and the equation tells what followed.", "how_the_search_began": "end on", "bonds_to_break": ["I83–I84"], "pairs_that_the_search_drew_together": ["Si49–I83"]}, "outcome": "Two saddles were found on the path.", "values": [{"quantity": "barrier", "definition": "The energy of saddle 1 less that of the adsorbed complex. It's the path's largest rise from a minimum to a later saddle. The path itself starts 0.10 eV above the latter, and no barrier between those two was calculated. Each method takes its own largest such value, among the sound states that it calculated, so in RPBE it's from the adsorbed complex to saddle 2.", "eV": {"r²SCAN+rVV10": 0.9, "HSE06-D3(BJ)": 1.04, "rev-vdW-DF2": 0.82, "RPBE": 1.07, "ωB97M-V on a cluster": 1.54}, "agreement": "The slab's 3 methods with dispersion span 0.22 eV, or 24% of r²SCAN+rVV10's value.", "zero_point_term_to_add_eV": {"r²SCAN+rVV10": -0.06}}, {"quantity": "saddle's energy from the gas", "definition": "The energy of saddle 1 less that of the reactants apart. It's negative where the saddle lies below the gas's level. Each method takes its own largest such value, among the sound states that it calculated, so in RPBE it's from the reactants apart to saddle 2.", "eV": {"r²SCAN+rVV10": 0.37, "HSE06-D3(BJ)": 0.34, "rev-vdW-DF2": 0.21, "RPBE": 1.21, "ωB97M-V on a cluster": 1.01}, "agreement": "The slab's 3 methods with dispersion agree on the sign, and span 0.16 eV, or 43% of r²SCAN+rVV10's value. RPBE, without dispersion, has the same sign as r²SCAN+rVV10.", "zero_point_term_to_add_eV": {"r²SCAN+rVV10": -0.05}}, {"quantity": "reverse barrier", "definition": "The energy of saddle 1 less that of the path's end. It's the largest such rise on the way back from the path's end. Each method takes its own largest such value, among the sound states that it calculated, so in RPBE it's from the path's end to saddle 2.", "eV": {"r²SCAN+rVV10": 0.3, "HSE06-D3(BJ)": 0.52, "rev-vdW-DF2": 0.25, "RPBE": 0.01, "ωB97M-V on a cluster": 0.85}, "agreement": "The slab's 3 methods with dispersion span 0.27 eV, or 90% of r²SCAN+rVV10's value.", "zero_point_term_to_add_eV": {"r²SCAN+rVV10": -0.03}}, {"quantity": "largest rise", "definition": "Each method's own largest rise from one state to a later one, between the reactants and the products, among the states that it calculated. In r²SCAN+rVV10 it's from the adsorbed complex to saddle 1.", "eV": {"r²SCAN+rVV10": 0.9, "HSE06-D3(BJ)": 1.04, "rev-vdW-DF2": 0.82, "RPBE": 1.21, "ωB97M-V on a cluster": 1.54}, "agreement": "The slab's 3 methods with dispersion span 0.22 eV, or 24% of r²SCAN+rVV10's value.", "zero_point_term_to_add_eV": {"r²SCAN+rVV10": -0.06}}, {"quantity": "adsorption energy", "definition": "The energy of the adsorbed complex less that of the reactants apart. It's negative where the gas binds, before it reacts. Only places near the reacting sites were searched.", "eV": {"r²SCAN+rVV10": -0.53, "HSE06-D3(BJ)": -0.7, "rev-vdW-DF2": -0.61, "RPBE": 0.14, "ωB97M-V on a cluster": -0.53}, "agreement": "The slab's 3 methods with dispersion agree on the sign, and span 0.17 eV, or 32% of r²SCAN+rVV10's value. RPBE, without dispersion, has the opposite sign to r²SCAN+rVV10.", "zero_point_term_to_add_eV": {"r²SCAN+rVV10": 0.01}}, {"quantity": "reaction energy", "definition": "The energy of the path's end less that of the reactants apart. It's negative where the step releases energy. The product is the minimum in which this path ends, and may not be the lowest.", "eV": {"r²SCAN+rVV10": 0.07, "HSE06-D3(BJ)": -0.18, "rev-vdW-DF2": -0.04, "RPBE": 1.2, "ωB97M-V on a cluster": 0.16}, "agreement": "The slab's 3 methods with dispersion disagree on the sign, and span 0.25 eV. RPBE, without dispersion, has the same sign as r²SCAN+rVV10.", "zero_point_term_to_add_eV": {"r²SCAN+rVV10": -0.02}}], "rate_constants": {"about": "log₁₀ of rates in s⁻¹ over one saddle at one site, by harmonic transition-state theory. Each takes its method's energies, and r²SCAN+rVV10's quantum vibrations of the atoms that the zero-point terms cover, with those under 50 cm⁻¹ raised to that. The spread is that of the methods with dispersion. It isn't the whole error, since tunnelling, other paths, anharmonic motion and the other atoms' entropy are left out. None is given where a barrier is too low for the theory, or from a molecule that the method binds by under 3kT. They haven't been checked against measurements, and aren't rates of growth or etching.", "tables": [{"of": "From the gas over saddle 1. It's for a free site and an ideal gas at 1 Torr, and holds while adsorbed molecules mostly desorb again. None is given where they would mostly fill the site. In RPBE another of the path's rises is larger, so there the step can be slower than this.", "rates": [{"celsius": 25, "log10_per_second": {"r²SCAN+rVV10": -4.0, "HSE06-D3(BJ)": null, "rev-vdW-DF2": -1.3, "RPBE": -14.4, "ωB97M-V on a cluster": -14.8}}, {"celsius": 250, "log10_per_second": {"r²SCAN+rVV10": -1.1, "HSE06-D3(BJ)": -0.8, "rev-vdW-DF2": 0.4, "RPBE": -7.1, "ωB97M-V on a cluster": -7.3}, "spread_in_decades": 7.7}, {"celsius": 600, "log10_per_second": {"r²SCAN+rVV10": 0.5, "HSE06-D3(BJ)": 0.7, "rev-vdW-DF2": 1.5, "RPBE": -3.0, "ωB97M-V on a cluster": -3.1}, "spread_in_decades": 4.6}]}, {"of": "From the adsorbed complex over saddle 1. The molecule can desorb instead, so this doesn't rank gases by how readily they react.", "rates": [{"celsius": 25, "log10_per_second": {"r²SCAN+rVV10": -1.4, "HSE06-D3(BJ)": -3.8, "rev-vdW-DF2": -0.1, "RPBE": null, "ωB97M-V on a cluster": -12.2}, "spread_in_decades": 12.1}, {"celsius": 250, "log10_per_second": {"r²SCAN+rVV10": 4.9, "HSE06-D3(BJ)": 3.6, "rev-vdW-DF2": 5.7, "RPBE": null, "ωB97M-V on a cluster": -1.2}, "spread_in_decades": 6.9}, {"celsius": 600, "log10_per_second": {"r²SCAN+rVV10": 8.3, "HSE06-D3(BJ)": 7.5, "rev-vdW-DF2": 8.8, "RPBE": null, "ωB97M-V on a cluster": 4.7}, "spread_in_decades": 4.1}]}, {"of": "Backwards from the path's end over saddle 1.", "rates": [{"celsius": 25, "log10_per_second": {"r²SCAN+rVV10": 8.4, "HSE06-D3(BJ)": 4.7, "rev-vdW-DF2": 9.2, "RPBE": null, "ωB97M-V on a cluster": -1.0}, "spread_in_decades": 10.2}, {"celsius": 250, "log10_per_second": {"r²SCAN+rVV10": 10.6, "HSE06-D3(BJ)": 8.4, "rev-vdW-DF2": 11.0, "RPBE": null, "ωB97M-V on a cluster": 5.2}, "spread_in_decades": 5.8}, {"celsius": 600, "log10_per_second": {"r²SCAN+rVV10": 11.7, "HSE06-D3(BJ)": 10.4, "rev-vdW-DF2": 12.0, "RPBE": null, "ωB97M-V on a cluster": 8.5}, "spread_in_decades": 3.5}]}]}, "notes": ["Where two minima follow each other on the path, the saddle between them wasn't located. They can differ in conformation or in bonding."], "states": {"about": "All of these are r²SCAN+rVV10's, unless a key names another method. An atom's number is its place in the cell, and a bonded neighbour is any atom within about 1.3 times the sum of the covalent radii, which at a saddle can be a mere contact. Energies count from the surface before the step, with any arriving gas far away. An imaginary wavenumber is from DFT's curvature along a direction that the optimiser's model gave, so its size is roughly a lower limit. Stiff vibrations are the harmonic ones above 1300 cm⁻¹, of the atoms around the reacting bonds alone. A slab's gap and edges are those of the whole thin slab at its k-points, surface states and underside included, so they aren't the material's own. Those points omit Γ, so they can overstate even the slab's gap, and serve only to compare states. Where a molecule has no bound empty level, its LUMO is a state of its box. The dipole is the whole cell's, and is positive where its positive end is on top. Bader's charges are left out where their basins were doubtful, and on a slab with covalent bonds between like atoms, where their signs can mislead. Hirshfeld's are on another scale, and are usually several times smaller. ", "in_order": [{"state": "the surface before the step", "is": "a minimum", "stiff_vibrations_per_cm": [2205], "bonded_neighbours_Å": {"Si49": "Si48 2.35, Si41 2.35, I80 2.46, I81 2.48"}, "hirshfeld_charges_e": {"Si49": 0.1}, "gap_eV": {"r²SCAN+rVV10": 1.73, "HSE06-D3(BJ)": 2.17}, "band_edges_from_the_vacuum_eV": {"r²SCAN+rVV10": {"highest_filled": -5.34, "lowest_empty": -3.6}, "HSE06-D3(BJ)": {"highest_filled": -5.59, "lowest_empty": -3.43}}, "dipole_e_Å": -0.02}, {"state": "the arriving gas", "is": "a molecule of I₂", "lengths_Å": {"I83–I84": 2.67}, "bonded_neighbours_Å": {"I83": "I84 2.67", "I84": "I83 2.67"}, "hirshfeld_charges_e": {"I83": 0.0, "I84": 0.0}, "homo_lumo_gap_eV": {"r²SCAN+rVV10": 2.16, "HSE06-D3(BJ)": 2.98}}, {"state": "the adsorbed complex", "is": "a minimum off the path, the lowest that was found with the gas whole, which may lie at another site", "energy_eV": -0.53, "lengths_Å": {"I83–I84": 2.74, "I83–I80": 3.26, "I83–H74": 3.08}, "stiff_vibrations_per_cm": [2216], "bonded_neighbours_Å": {"H74": "Si51 1.48", "I80": "Si49 2.52, I83 3.26", "I83": "I84 2.74, I80 3.26", "I84": "I83 2.74"}, "hirshfeld_charges_e": {"H74": -0.09, "I80": 0.08, "I83": 0.02, "I84": -0.03}, "gap_eV": {"r²SCAN+rVV10": 1.51, "HSE06-D3(BJ)": 2.03}, "dipole_e_Å": -0.2, "other_bonds_since_the_reactants": "I80–I83 formed"}, {"state": "the path's start", "is": "a minimum", "energy_eV": -0.43, "lengths_Å": {"I83–I84": 2.7, "Si49–I83": 5.99}}, {"state": "saddle 1", "is": "a saddle", "energy_eV": 0.37, "lengths_Å": {"I83–I84": 2.96, "Si49–I83": 5.97}, "imaginary_wavenumber_per_cm": 476, "stiff_vibrations_per_cm": [2050], "bonded_neighbours_Å": {"Si49": "Si41 2.35, Si48 2.37, I80 2.46, I81 2.48", "I83": "I84 2.96", "I84": "Si52 2.64, I83 2.96"}, "hirshfeld_charges_e": {"Si49": 0.1, "I83": -0.2, "I84": 0.04}, "gap_eV": {"r²SCAN+rVV10": 1.13, "HSE06-D3(BJ)": 1.44}, "dipole_e_Å": -0.7, "other_bonds_since_the_reactants": "Si52–I84 formed"}, {"state": "intermediate 1", "is": "a minimum", "energy_eV": 0.12, "lengths_Å": {"I83–I84": 3.07, "Si49–I83": 5.81}, "other_bonds_since_the_reactants": "Si44–H82 and Si52–I84 formed, and Si44–Si52 parted"}, {"state": "intermediate 2", "is": "a minimum", "energy_eV": 0.14, "lengths_Å": {"I83–I84": 3.12, "Si49–I83": 5.23}, "other_bonds_since_the_reactants": "Si44–H82 and Si52–I84 formed, and Si44–Si52 parted"}, {"state": "saddle 2", "is": "a saddle", "energy_eV": 0.19, "lengths_Å": {"I83–I84": 3.6, "Si49–I83": 3.94}, "stiff_vibrations_per_cm": [1618], "bonded_neighbours_Å": {"Si49": "Si48 2.34, Si41 2.39, I80 2.47, I81 2.50", "I83": "none", "I84": "Si52 2.45"}, "hirshfeld_charges_e": {"Si49": 0.11, "I83": -0.3, "I84": 0.06}, "gap_eV": {"r²SCAN+rVV10": 0.76, "HSE06-D3(BJ)": 1.05}, "dipole_e_Å": -0.56, "other_bonds_since_the_reactants": "Si44–H82 and Si52–I84 formed, and Si44–Si52 parted"}, {"state": "the path's end", "is": "a minimum", "energy_eV": 0.07, "lengths_Å": {"I83–I84": 4.39, "Si49–I83": 3.46}, "stiff_vibrations_per_cm": [1572], "bonded_neighbours_Å": {"Si49": "Si48 2.35, Si41 2.37, I81 2.48, I80 2.49", "I83": "none", "I84": "Si52 2.44"}, "hirshfeld_charges_e": {"Si49": 0.1, "I83": -0.21, "I84": 0.05}, "gap_eV": {"r²SCAN+rVV10": 1.0, "HSE06-D3(BJ)": 1.46}, "dipole_e_Å": -0.29, "other_bonds_since_the_reactants": "Si44–H82 and Si52–I84 formed, and Si44–Si52 parted"}]}, "structures": {"about": "Positions in Å of the reacting groups and the atoms that hold them, with the vacuum along +z. The minima and saddles are r²SCAN+rVV10's. The slab is periodic in its plane, so two bonded atoms may be printed a cell apart.", "the path's start": "Si41 4.18 6.74 13.73; Si48 1.35 4.05 13.76; Si49 2.78 5.40 15.06; Si52 5.89 13.17 14.82; I80 1.85 7.06 16.63; I81 3.72 3.87 16.77; I83 4.38 9.31 19.31; I84 5.42 11.23 17.71", "saddle 1": "Si41 4.18 6.73 13.74; Si48 1.34 4.08 13.77; Si49 2.76 5.43 15.10; Si52 5.82 12.93 15.05; I80 2.05 7.19 16.68; I81 3.60 3.80 16.76; I83 4.79 9.32 19.15; I84 5.54 11.46 17.23", "saddle 2": "Si41 4.08 6.84 13.90; Si48 1.42 3.99 13.71; Si49 2.65 5.38 15.13; Si52 5.62 12.79 15.21; I80 0.76 5.83 16.66; I81 4.17 4.23 16.76; I83 3.24 8.52 17.44; I84 5.33 11.45 17.23", "the path's end": "Si41 4.05 6.88 13.98; Si48 1.40 4.02 13.69; Si49 2.58 5.43 15.14; Si52 5.69 12.83 15.07; I80 0.62 5.74 16.66; I81 4.09 4.30 16.75; I83 3.12 8.55 16.55; I84 5.76 11.97 17.36"}, "notes_on_the_results": {"doubts": ["By intermediate 1, Si44–Si52 parted too. The search didn't ask for that, and the energies include it."]}, "run_times": ["search for the lowest product with the learned potential PET-MAD and D3(BJ), 2 runs (82 to 84 atoms): 203 to 351 s each on 16 vCPUs (AMD EPYC).", "relaxations with the learned potential PET-MAD and D3(BJ) (82 atoms): 111 s on 8 vCPUs (AMD EPYC).", "search for the step's paths with the learned potential PET-MAD and D3(BJ), 2 runs (84 atoms): 738 to 2,191 s each on 16 vCPUs (AMD EPYC, Intel Xeon).", "starts for a second search with the learned potential PET-MAD and D3(BJ), 2 runs (84 atoms): 144 to 361 s each on 8 vCPUs (AMD EPYC, Intel Xeon).", "searches for saddles and their ends with a learned potential, and not DFT, 2 runs (84 atoms): 73 to 109 s each on one shared H100.", "single points on a second search's paths with the learned potential PET-MAD and D3(BJ) (84 atoms): 36 s on 4 vCPUs (AMD EPYC).", "single points of a molecule or a capped cluster in HSE06-D3(BJ), ωB97M-V, r²SCAN+rVV10, in a triple-zeta basis, in PySCF (32 atoms): 611 s on 16 vCPUs (Intel Xeon).", "single points of a molecule or a capped cluster in HSE06-D3(BJ), ωB97M-V, r²SCAN+rVV10, in a triple-zeta basis, in PySCF (2 atoms): 21 s on 8 vCPUs (AMD EPYC).", "single points of a molecule or a capped cluster in HSE06-D3(BJ), ωB97M-V, r²SCAN+rVV10, in a triple-zeta basis, in PySCF, 4 runs (34 atoms): 731 to 1,466 s each on 32 vCPUs (Intel Xeon).", "search for open lines to the bond with the learned potential PET-MAD and D3(BJ) (84 atoms): 297 s on 16 vCPUs (AMD EPYC).", "search for an intact product with the learned potential PET-MAD and D3(BJ) (84 atoms): 332 s on 16 vCPUs (AMD EPYC)."]}